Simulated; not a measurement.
{"series": "Co on Ge's site in different crystals, at a charge of 0, as a scatterer of heat", "what_changes": "the host, in order of its own conductivity", "about": "These values are gathered from the members' own records, and the series may have further members that aren't given here. A pair of members is compared in the methods that have both. The methods disagree on it if two put it in opposite orders, each by more than any stated margin, and it's otherwise too close to tell if one is within that margin. Signs are counted likewise. A percentage is null where the mean size is within the margin. Agreement between methods doesn't show that they're right.", "quantities": [{"quantity": "the thermal resistivity that 1e20 defects per cm³ add at 300 K, in m K/kW", "methods_and_checks": ["Each value is from VASP's force constants in that method, our T-matrix for one defect, and phono3py's Boltzmann equation, with our own sum over the three lowest branches. HSE06 and PBEsol take part of their force constants from r²SCAN, so the three aren't independent. Scattering by free carriers is left out, and for dopants that give them the measured added resistivity is typically four times r²SCAN's. For other impurities r²SCAN's is typically off by a factor of 1.6, either way. Both missed our pass mark of 1.5. Defects nearly always lower the conductivity, so the tally of signs says little here."], "members": [{"member": "Ge", "r²SCAN": 13.8, "HSE06": 15.6, "PBEsol": 14.8}, {"member": "ordered SiGe", "note": "It's rough in every method, for a reason that its own record gives.", "r²SCAN": 20.4, "HSE06": 20.4, "PBEsol": 20.9}], "agreement": {"all methods": {"on_each_member's_sign": {"agree": 2, "disagree": 0}, "on_each_pair's_order": {"agree": 1, "disagree": 0}}, "HSE06 against r²SCAN": {"on_each_member's_sign": {"agree": 2, "disagree": 0}, "on_each_pair's_order": {"agree": 1, "disagree": 0}, "mean_difference": 0.9, "mean_absolute_difference_as_percent_of_the_mean_size": 5.3, "mean_absolute_difference_in_changes_between_members_as_percent_of_their_mean_size": 27.3}, "PBEsol against r²SCAN": {"on_each_member's_sign": {"agree": 2, "disagree": 0}, "on_each_pair's_order": {"agree": 1, "disagree": 0}, "mean_difference": 0.75, "mean_absolute_difference_as_percent_of_the_mean_size": 4.4, "mean_absolute_difference_in_changes_between_members_as_percent_of_their_mean_size": 7.6}}}, {"quantity": "the fall in the conductivity, as a mean over directions, at 300 K with 1e20 defects per cm³, in per cent", "methods_and_checks": ["Each value is from VASP's force constants in that method, our T-matrix for one defect, and phono3py's Boltzmann equation, with our own sum over the three lowest branches. HSE06 and PBEsol take part of their force constants from r²SCAN, so the three aren't independent. Scattering by free carriers is left out, and for dopants that give them the measured added resistivity is typically four times r²SCAN's. For other impurities r²SCAN's is typically off by a factor of 1.6, either way. Both missed our pass mark of 1.5. Defects nearly always lower the conductivity, so the tally of signs says little here."], "members": [{"member": "Ge", "r²SCAN": 44.4, "HSE06": 49.9, "PBEsol": 41.7}, {"member": "ordered SiGe", "note": "It's rough in every method, for a reason that its own record gives.", "r²SCAN": 72.3, "HSE06": 73.1, "PBEsol": 69.2}], "agreement": {"margin": 1.0, "all methods": {"on_each_member's_sign": {"agree": 2, "disagree": 0}, "on_each_pair's_order": {"agree": 1, "disagree": 0}}, "HSE06 against r²SCAN": {"on_each_member's_sign": {"agree": 2, "disagree": 0}, "on_each_pair's_order": {"agree": 1, "disagree": 0}, "mean_difference": 3.15, "mean_absolute_difference_as_percent_of_the_mean_size": 5.4, "mean_absolute_difference_in_changes_between_members_as_percent_of_their_mean_size": 16.8}, "PBEsol against r²SCAN": {"on_each_member's_sign": {"agree": 2, "disagree": 0}, "on_each_pair's_order": {"agree": 1, "disagree": 0}, "mean_difference": -2.9, "mean_absolute_difference_as_percent_of_the_mean_size": 5.0, "mean_absolute_difference_in_changes_between_members_as_percent_of_their_mean_size": 1.4}}}, {"quantity": "the guest's mean stiffness against being moved alone, as a change in per cent from that of the atom that it replaces", "methods_and_checks": ["Each value is from VASP's force constants in that method, our T-matrix for one defect, and phono3py's Boltzmann equation, with our own sum over the three lowest branches. HSE06 and PBEsol take part of their force constants from r²SCAN, so the three aren't independent. Scattering by free carriers is left out, and for dopants that give them the measured added resistivity is typically four times r²SCAN's. For other impurities r²SCAN's is typically off by a factor of 1.6, either way. Both missed our pass mark of 1.5."], "members": [{"member": "Ge", "r²SCAN": 1.0, "HSE06": -19.0, "PBEsol": 20.0}, {"member": "ordered SiGe", "note": "It's rough in every method, for a reason that its own record gives.", "r²SCAN": 6.0, "HSE06": -19.0, "PBEsol": 19.0}], "agreement": {"margin": 2.0, "all methods": {"on_each_member's_sign": {"agree": 0, "disagree": 2}, "on_each_pair's_order": {"agree": 0, "disagree": 0, "too_close_to_tell": 1}}, "HSE06 against r²SCAN": {"on_each_member's_sign": {"agree": 0, "disagree": 1, "too_close_to_tell": 1}, "on_each_pair's_order": {"agree": 0, "disagree": 0, "too_close_to_tell": 1}, "mean_difference": -22.5, "mean_absolute_difference_as_percent_of_the_mean_size": 642.9, "mean_absolute_difference_in_changes_between_members_as_percent_of_their_mean_size": 100.0}, "PBEsol against r²SCAN": {"on_each_member's_sign": {"agree": 1, "disagree": 0, "too_close_to_tell": 1}, "on_each_pair's_order": {"agree": 0, "disagree": 0, "too_close_to_tell": 1}, "mean_difference": 16.0, "mean_absolute_difference_as_percent_of_the_mean_size": 457.1, "mean_absolute_difference_in_changes_between_members_as_percent_of_their_mean_size": 120.0}}}]}